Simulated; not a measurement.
{"formula": "HfZrO4", "space_group": "P2_1", "property": "point defect", "of": {"defect": "Hf on Zr's site"}, "method": {"name": "HSE06 supercell at one k-point, with the atoms relaxed from where r²SCAN left them after a search in PBEsol, and corrected for its size, with r²SCAN's changes of energy in a larger supercell of 192 atoms", "program": "VASP 6.6.1, with our DFT code for the band gap and the permittivities, and pydefect 0.10.1 for the correction", "known_error": "This sort of defect wasn't checked systematically, but donors' levels deeper than 0.1 eV were 0.3 eV from measured ones on average, and anion vacancies' 0.5 eV; those tests had no larger supercell and no relaxation in the hybrid."}, "notes": ["Charges from +2 to −2 were calculated, in a supercell of 96 atoms whose images lie 10.5 Å apart. There, at one mean-value k-point, away from Γ, VASP relaxed 41 defect structures with PBEsol, and then, with r²SCAN, the best at each charge that the defect held. A relaxation stops, often at its first step in the second functional, once it is predicted to gain under 4 meV more in the first or 8 meV in the second, and that gain is counted. One that runs out of steps may have up to 50 meV left. The size correction (after Kumagai and Oba) uses a static permittivity of 20 to 26 by axis.", "Where Hf has a partly filled d or f shell, its levels are less sure, since its starting structures and spins are r²SCAN's, and a hybrid too can misplace such a shell.", "An electron that might trap itself beside it wasn't sought. This Hf has no valence electron left to give once the defect's charge is 0, so at +2 the further holes are on the host's atoms, some of which may have formed a new bond. Only the nearest neighbours are listed, so longer bonds may be left out.", "The remaining notes are on the crystal's structure and ground state.", "The gap in r²SCAN is typically 20 to 30% too narrow, by our tests."], "caution": "Some of these results are doubtful; see the notes after them.", "structure": {"cell": {"a": 5.051, "b": 5.078, "c": 5.267, "beta": 90.03}, "sites": [["Hf", "2a", 0.2324, 0, 0.032], ["Zr", "2a", 0.2341, 0.5011, 0.4687], ["O", "2a", 0.0367, 0.2498, 0.7327], ["O", "2a", 0.0386, 0.7501, 0.7709], ["O", "2a", 0.428, 0.1387, 0.3662], ["O", "2a", 0.4338, 0.6433, 0.133]], "relaxed_in": "r²SCAN", "starting_structure": "an ordered model of a disordered alloy, made by putting other elements into a structure from the Materials Project or the Crystallography Open Database and relaxing it with the learned potential PET-OMat"}, "values": {"host_band_gap_eV": 5.74, "stable_charges": null, "transition_levels": [{"charges": "+2/0", "above_valence_band_eV": null, "below_conduction_band_eV": null}]}, "ground_state": {"method": "r²SCAN", "program": "our DFT code", "energy_above_hull_meV_per_atom": 19, "magnetic_order": "none"}, "notes_on_the_results": {"notes": ["VASP then relaxed the perfect cell and three of the defect's structures in HSE06, on the same lattice. The perfect cell's atoms moved by up to 0.03 Å, which gained 0.05 eV, and the defect's structures were given the same moves beforehand. The valence-band top is the perfect cell's highest level, moved by r²SCAN's step from its k-point to the true top. The gap of 5.74 eV is HSE06's by our DFT code on r²SCAN's structure, plus the 0.03 eV by which relaxing widened it at the cell's k-point. These values leave out spin–orbit coupling, which narrows the ground state's gap by 0.03 eV.", "The study in r²SCAN has these doubts. A hole traps itself beside it by 0.61 eV, and in the perfect crystal by 0.58 eV, so the defect hardly binds it, and the energy and levels at a charge of +1 aren't counted. Whether a charge more positive than 0 is stable isn't known, since that turns on an energy that this method can't give. The hybrid started only from its structures, so a level beside a charge of +1 isn't settled here either.", "With r²SCAN, VASP also relaxed the states that are stable or nearly so in a larger supercell, of 192 atoms whose images lie 14.3 Å apart, and corrected them likewise. That changed their energies by 0.00 eV at +2, +0.02 eV at +1 and 0.00 eV at 0. HSE06 wasn't run in that cell, and its energies at those charges are given the same changes.", "As the Fermi level rises through the gap, the defect's charge seems to go from +2 to 0. (+2/0) isn't settled, and came out 0.66 eV above the valence-band top and 5.07 eV below the conduction-band bottom. It takes more than one electron at once (negative U), and there the charge +1 lies 0.27 eV higher. No negative state was found to be stable in the gap.", "Counting from the valence-band top, the study from r²SCAN's energies, in HSE06's gap of 5.71 eV on r²SCAN's structure, has (+2/+1) unsettled at 0.41 eV; (+1/0) at 0.61 eV. That study's energy at a charge of +1 isn't plain r²SCAN's, whose self-interaction tends to spread a carrier. The trapped hole's energy is taken from its orbital, as calculated in the same structure without that carrier. Not all of that study's levels are settled.", "At a charge of 0, it has 7 O at 2.03 to 2.27 Å, where Zr had 7 O at 2.04 to 2.28 Å. At a charge of +2, it has 7 O at 2.00 to 2.29 Å, where Zr had 7 O at 2.04 to 2.28 Å, and lies 0.3 Å off the site, and one O atom has moved 1.0 Å off its site.", "The defect's own relaxation in HSE06 gained 0.04 eV at +2, 0.01 eV at +1 and 0.00 eV at 0. With self-interaction taken out, the study in r²SCAN traps a hole 0.61 eV from the valence-band top, at a charge of +1. Methods can differ by half an eV or more on such a carrier, even on one structure.", "The following capture's numbers are only for information, and aren't settled, since one of its two states isn't counted as stable. At a charge of +2 the defect can capture an electron from the conduction-band bottom, which frees 4.80 eV. The atoms then move, by 6.1 amu^½ Å in mass-weighted distance, and give 4.17 eV to phonons, so the emission peaks at 0.63 eV. Of that relaxation, 0.29 eV is the correction for the cell's size, mostly for the ions' polarisation beyond it. The motion and its forces are only those within the cell. By the forces that set off that motion, the phonons' mean energy is 69 meV, and so the Huang–Rhys factor is 60. That makes the band 1.26 eV wide at half its height in the cold, and 1.35 eV at 300 K. The two states' parabolas cross 0.02 eV up, which is the classical barrier to capture without light. Any error in HSE06's gap passes into these energies. This capture is at the level (+2/+1), 0.93 eV above the valence-band top and 4.80 eV below the conduction-band bottom. That isn't among the levels above, since the state at a charge of +1 misses being stable by 0.27 eV where it comes nearest. In that state, with one unpaired electron and 68% of the atoms' spin on one O, it has 7 O at 2.03 to 2.28 Å, where Zr had 7 O at 2.04 to 2.28 Å.", "HSE06 often makes so wide a gap too narrow, by a few tenths of an eV or, in the widest, by over 2 eV, so levels may lie further from one edge or both than is given, and one just inside the true gap may be missed."]}, "run_times": {"this_property": ["Our DFT code, r²SCAN single point (12 atoms, 90 k-points): 17 s on 4 vCPUs (Intel Xeon Platinum 8488C).", "Our DFT code, HSE06 single point with band energies (12 atoms, 36 k-points, bands at 9 k-points): 2.0 min on 16 vCPUs (AMD EPYC).", "Our DFT code, r²SCAN single point with band energies (12 atoms, 128 k-points, bands at 4 k-points): 21 s on 4 vCPUs (Intel Xeon).", "Our DFT code, r²SCAN DFPT Γ-point phonons, permittivity and Born charges with their ground state (12 atoms, 90 k-points, 90-point k-mesh for the density and further k-points of its own for the field's response): 1.8 min on 4 vCPUs (Intel Xeon 6975P-C).", "pydefect, finite-size charge corrections, 51 runs: 2 to 5 s each on 4 vCPUs (AMD EPYC), summing to 2.0 min.", "Its runs, timed or not, include those on the perfect crystal, and the semilocal search for the defect's structures."]}}